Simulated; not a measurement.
{"formula": "Cr3GaN", "space_group": "P-4m2", "property": "magnetic ordering temperature, exchange couplings and magnons", "method": {"name": "r²SCAN linear response, with a classical Monte Carlo", "program": "The DFT code and UppASD 6.0.2"}, "notes": ["The spins are turned slightly, with all the electrons free to relax, and the energy is mapped on E = −Σ J e·e over pairs of unit vectors, so a positive J favours parallel spins.", "The Curie–Weiss temperature is much rougher than an ordering temperature, and can have the wrong sign where couplings compete.", "A coupling's neighbours are the number of such pairs that an atom of its first site has, on average.", "An element's sites are numbered as they come in the structure.", "The remaining notes are on the crystal's structure and ground state.", "A non-collinear magnetic order, of which none was calculated, may be lower.", "r²SCAN can give a metal moments that are too large, or that the real one lacks, and can choose the wrong order.", "r²SCAN puts the magnetic metals Cr, Fe and Co too low in energy beside many of their compounds, so this crystal's energy above the hull may be too high."], "caution": "Some of these results are doubtful; see the notes after them.", "structure": {"cell": {"a": 3.977, "c": 3.963}, "sites": [["Cr", "1a", 0, 0, 0], ["Cr", "2g", 0, 0.5, 0.445], ["Ga", "1b", 0.5, 0.5, 0], ["N", "1d", 0, 0, 0.5]], "relaxed_in": "r²SCAN", "starting_structure": "a calculated one from the Materials Project"}, "values": {"neel_temperature_K": 528, "mean_field_temperature_K": 1240, "curie_weiss_temperature_K": -1720, "model_keeps_the_order": true, "magnon_bandwidth_meV": 330, "fastest_magnon_speed_km_per_s": 39, "mean_spins_with_what_they_induce_μB": {"Cr2": 2.83, "Cr1": 2.82}, "chief_couplings": [{"pair": "Cr2–Cr1", "distance_Å": 2.66, "neighbours": 2, "spins": "opposed", "J_meV": -116.2}, {"pair": "Cr2–Cr1", "distance_Å": 2.97, "neighbours": 2, "spins": "parallel", "J_meV": 3.5}, {"pair": "Cr2–Cr1", "distance_Å": 4.96, "neighbours": 4, "spins": "parallel", "J_meV": -11.6}, {"pair": "Cr2–Cr2", "distance_Å": 2.85, "neighbours": 4, "spins": "opposed", "J_meV": -33.5}, {"pair": "Cr2–Cr2", "distance_Å": 3.97, "neighbours": 2, "spins": "parallel", "J_meV": -40.1}, {"pair": "Cr2–Cr2", "distance_Å": 3.97, "neighbours": 2, "spins": "opposed", "J_meV": 9.0}, {"pair": "Cr2–Cr2", "distance_Å": 3.97, "neighbours": 2, "spins": "parallel", "J_meV": -7.7}, {"pair": "Cr2–Cr2", "distance_Å": 5.62, "neighbours": 4, "spins": "parallel", "J_meV": 12.9}, {"pair": "Cr2–Cr2", "distance_Å": 5.62, "neighbours": 4, "spins": "opposed", "J_meV": 7.2}, {"pair": "Cr2–Cr2", "distance_Å": 5.62, "neighbours": 4, "spins": "opposed", "J_meV": -3.5}, {"pair": "Cr1–Cr1", "distance_Å": 3.97, "neighbours": 2, "spins": "opposed", "J_meV": -27.7}, {"pair": "Cr1–Cr1", "distance_Å": 3.97, "neighbours": 4, "spins": "parallel", "J_meV": 6.9}]}, "ground_state": {"method": "r²SCAN", "program": "dft", "energy_above_hull_meV_per_atom": 41, "magnetic_order": "antiferromagnetic"}, "notes_on_the_results": {"notes": ["In this calculation it is a metal.", "All of one atom's couplings add up to: Cr2 +240, Cr1 +435 meV. In such a sum each counts as positive where it favours this order. The model fades them out between 12 and 24 Å, and each sum is of the faded ones, though the chief couplings are given whole. In the model, parallel spins lie 375 meV per spin above this order, with the structure held.", "In the model this order is stable against every small turn, so no spiral, canting or other order lies lower.", "Couplings that oppose this order cancel 54% of those that favour it. The Monte Carlo's figure is sensitive to errors in that share.", "The magnons are from linear spin-wave theory without anisotropy. The long waves' speed in the slowest direction couldn't be settled. The higher magnons would be broadened by the electrons' spin flips.", "The response is on a k-mesh of 1,183 points, with a smearing of 0.1 eV.", "A metal's distant couplings converge slowly. In our test on 142 metals of up to 16 atoms, by the force theorem, a k-mesh 1.5 times as fine, with the couplings faded out by 36 Å, changed the mean-field temperature by a median 1%. It changed those stiffnesses and magnon speeds that we would give as values by a median 3%, and one in ten by over 14%, and it reversed the order's stability against small turns in 9 of the metals.", "The remaining notes are on the crystal's structure and ground state.", "The crystal's relaxation began in space group Pm-3m with 5 atoms in the primitive cell, and didn't keep that symmetry."]}, "run_times": {"this_property": ["r²SCAN single point (10 atoms, 128 k-points, spin-polarised, light settings): 9 s on 4 vCPUs (AMD EPYC).", "r²SCAN single point with exchange couplings (10 atoms, 1,183 k-points, spin-polarised): 14 min on 16 vCPUs (Intel Xeon).", "UppASD, classical Heisenberg Monte Carlo temperature scan with the model's ground state and spin waves (6 spins and 8,276 couplings per cell, supercells of some thousands of spins): 10 min on 4 vCPUs (AMD EPYC).", "Together these used 4.5 vCPU-hours."]}}